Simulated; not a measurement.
{"film": "amorphous Ga–Zn oxide (Ga:Zn = 2:1)", "defect": "one added H", "method": "Plane-wave PAW DFT in VASP 6.6.1, with the potentials In_d, Ga_d_GW, Zn, O and H, at 450 eV, in a periodic amorphous cell of about 72 metal atoms, made self-consistent at the one k-point (¼, ¼, ¼). Each run begins with a rough one in PBEsol, which in a charged cell gives a BRMIX warning, as it starts from neutral atoms. Every run is a single point at a structure that r²SCAN relaxed in our DFT code, in a cell that a learned potential had quenched. A defect's structure is a minimum from a search about one site. It needn't be the lowest there, nor its charge the stable one. The cell has one defect for about 100 O, and a uniform background cancels any charge. Its O are matched to the perfect film's by the least movement, which also names any vacant site, and a distance from the defect is from the nearest of that site and its H. The O K edge is the absorption of X-rays by one O's 1s electron, in the dipole approximation, as the mean of three polarisations. The cell is made self-consistent, without spin, with a whole 1s electron or half of one taken from that O and from the cell, in the meta-GGA r²SCAN or LAK. With that density held, the empty levels are found at four special k-points. A line's energy is its level, plus the cost in total energy of the whole hole in the same functional, plus one constant for each method, which puts crystalline ZnO's highest peak at 537.6 eV, the median of seven published spectra, which span 1.1 eV. Lines are Gaussians, 1 eV wide at half height, and there are no vibrations or excitations of a second electron. Everything is for 528 to 548 eV. The edge is where the cross-section first reaches 0.25 Mb, the mean energy is weighted by it, and a peak is a maximum that stands out by 3% of the highest. An initial-state shift is the depth of r²SCAN's 1s level with no hole, less the mean in the perfect cell. For that, the levels of the half of the atoms that lie furthest from the defect are aligned with the perfect cell's. The O is the hydroxyl's, or at a vacancy the one within 4 Å whose level the vacancy changes most, up or down. It's compared with the O at the same site of the perfect film. A film's spectrum would be the mean over all its O. The initial-state shifts aren't corrected for the charged defect's periodic images or background. In, Ga and Zn count as bonded to O within 2.65, 2.35 and 2.5 Å, and to H within 2.45, 2.2 and 2.25, and H to O within 1.3. Sites with no such form, which can be most of them, give no value. Two sites that lead to one form count once, and a quantity is over those that have it in all its methods.", "film's_making": "The film is modelled by 8 cubic, periodic and stoichiometric cells of 168 atoms, with no surface and no hydrogen of their own. A learned potential cooled each from a melt, at 10 K/ps from 1,900 to 700 K, at no pressure. r²SCAN relaxed the cells to zero pressure, though a cube keeps a shear stress of about 1 GPa, and aged them: it put a vacancy (neutral, and +2) or a proton at each O, or a hydride beside each metal atom, relaxed, undid that and relaxed again, and kept any form that was over 0.04 eV lower with no O–O or metal–metal bond. A wider search can still find lower ones. A sputtered or ALD film isn't made so, and its structure may differ.", "known_errors": "At three sites in r²SCAN with a whole hole, a 3×3×3 mesh in place of the four k-points changed the cross-section by 1% on average, and moved the edge and peaks by at most 0.1 eV, though a faint peak can come or go. No larger cell was tried, and no second code has repeated a spectrum.", "lab_check": "Six measured peaks of crystalline β-Ga₂O₃, In₂O₃ and Mg(OH)₂ were compared with our nearest ones. On the scale that we had fixed beforehand, from the highest peaks of ZnO and MgO, r²SCAN's with a whole hole were 1.0 eV off on average, or 30% of the peaks' spacing, which misses our bar of 15%. That matched different peaks of MgO, so after seeing the spectra we set the scale here on ZnO alone. On it the miss is 0.5 eV (15%) with a whole hole in either functional, which is no fresh test. Half a hole does as well on the oxides, but gives no separate first peak in the hydroxide. The heights weren't checked, and we found no measured spectrum of a film like these or of a defect.", "summary_of": "O K edges", "density_g/cm³": 5.08, "cells": 8, "the change from the perfect film in the edge of a hydroxyl's O at charge +1, in eV": {"values": 32, "how_many_of_those_are_of_a_form_that": {"leaves a lasting rearrangement of the film": 13, "lies over another that a wider search found at its site": 1}, "mean": {"r²SCAN, whole hole": 1.67, "r²SCAN, half a hole": 1.82, "LAK, whole hole": 1.76}, "standard_deviation": {"r²SCAN, whole hole": 0.44, "r²SCAN, half a hole": 0.43, "LAK, whole hole": 0.44}, "least": {"r²SCAN, whole hole": 0.8, "r²SCAN, half a hole": 1.06, "LAK, whole hole": 0.92}, "most": {"r²SCAN, whole hole": 2.47, "r²SCAN, half a hole": 2.52, "LAK, whole hole": 2.58}, "mean_by_the_atom's_neighbours,_or_for_a_hydroxyl's_H_by_its_O's": {"Ga2 (12 values)": {"r²SCAN, whole hole": 1.58, "r²SCAN, half a hole": 1.69, "LAK, whole hole": 1.69}, "GaZn (10 values)": {"r²SCAN, whole hole": 1.53, "r²SCAN, half a hole": 1.69, "LAK, whole hole": 1.62}, "GaZn2 (8 values)": {"r²SCAN, whole hole": 2.05, "r²SCAN, half a hole": 2.24, "LAK, whole hole": 2.09}}}, "the change from the perfect film in the mean energy of a hydroxyl's O at charge +1, in eV": {"values": 32, "how_many_of_those_are_of_a_form_that": {"leaves a lasting rearrangement of the film": 13, "lies over another that a wider search found at its site": 1}, "mean": {"r²SCAN, whole hole": 0.87, "r²SCAN, half a hole": 1.26, "LAK, whole hole": 0.9}, "standard_deviation": {"r²SCAN, whole hole": 0.25, "r²SCAN, half a hole": 0.27, "LAK, whole hole": 0.25}, "least": {"r²SCAN, whole hole": 0.37, "r²SCAN, half a hole": 0.7, "LAK, whole hole": 0.39}, "most": {"r²SCAN, whole hole": 1.33, "r²SCAN, half a hole": 1.8, "LAK, whole hole": 1.38}, "mean_by_the_atom's_neighbours,_or_for_a_hydroxyl's_H_by_its_O's": {"Ga2 (12 values)": {"r²SCAN, whole hole": 0.96, "r²SCAN, half a hole": 1.33, "LAK, whole hole": 1.0}, "GaZn (10 values)": {"r²SCAN, whole hole": 0.87, "r²SCAN, half a hole": 1.26, "LAK, whole hole": 0.89}, "GaZn2 (8 values)": {"r²SCAN, whole hole": 0.71, "r²SCAN, half a hole": 1.13, "LAK, whole hole": 0.75}}}, "the edge of a hydroxyl's O at charge +1, in eV": {"values": 32, "how_many_of_those_are_of_a_form_that": {"leaves a lasting rearrangement of the film": 13, "lies over another that a wider search found at its site": 1}, "mean": {"r²SCAN, whole hole": 533.97, "r²SCAN, half a hole": 534.16, "LAK, whole hole": 533.96}, "standard_deviation": {"r²SCAN, whole hole": 0.35, "r²SCAN, half a hole": 0.36, "LAK, whole hole": 0.38}, "least": {"r²SCAN, whole hole": 533.21, "r²SCAN, half a hole": 533.42, "LAK, whole hole": 533.2}, "most": {"r²SCAN, whole hole": 534.69, "r²SCAN, half a hole": 534.89, "LAK, whole hole": 534.72}, "mean_by_the_atom's_neighbours,_or_for_a_hydroxyl's_H_by_its_O's": {"Ga2 (12 values)": {"r²SCAN, whole hole": 534.04, "r²SCAN, half a hole": 534.23, "LAK, whole hole": 534.07}, "GaZn (10 values)": {"r²SCAN, whole hole": 533.82, "r²SCAN, half a hole": 534.01, "LAK, whole hole": 533.79}, "GaZn2 (8 values)": {"r²SCAN, whole hole": 534.18, "r²SCAN, half a hole": 534.43, "LAK, whole hole": 534.14}}}, "the mean energy of a hydroxyl's O at charge +1, in eV": {"values": 32, "how_many_of_those_are_of_a_form_that": {"leaves a lasting rearrangement of the film": 13, "lies over another that a wider search found at its site": 1}, "mean": {"r²SCAN, whole hole": 539.68, "r²SCAN, half a hole": 540.49, "LAK, whole hole": 539.66}, "standard_deviation": {"r²SCAN, whole hole": 0.26, "r²SCAN, half a hole": 0.27, "LAK, whole hole": 0.28}, "least": {"r²SCAN, whole hole": 539.22, "r²SCAN, half a hole": 540.06, "LAK, whole hole": 539.16}, "most": {"r²SCAN, whole hole": 540.18, "r²SCAN, half a hole": 541.03, "LAK, whole hole": 540.17}, "mean_by_the_atom's_neighbours,_or_for_a_hydroxyl's_H_by_its_O's": {"Ga2 (12 values)": {"r²SCAN, whole hole": 539.77, "r²SCAN, half a hole": 540.6, "LAK, whole hole": 539.78}, "GaZn (10 values)": {"r²SCAN, whole hole": 539.72, "r²SCAN, half a hole": 540.53, "LAK, whole hole": 539.68}, "GaZn2 (8 values)": {"r²SCAN, whole hole": 539.44, "r²SCAN, half a hole": 540.26, "LAK, whole hole": 539.42}}}}